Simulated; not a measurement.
{"film": "amorphous InGaZnO₄ (cooled at 270 K/ps)", "defect": "an oxygen vacancy", "method": "Plane-wave PAW DFT in VASP 6.6.1, with the potentials In_d, Ga_d_GW, Zn, O and H, at 450 eV, in a periodic amorphous cell of about 72 metal atoms, made self-consistent at the one k-point (¼, ¼, ¼). Each run begins with a rough one in PBEsol, which in a charged cell gives a BRMIX warning, as it starts from neutral atoms. Every run is a single point at a structure that r²SCAN relaxed in our DFT code, in a cell that a learned potential had quenched. A defect's structure is a minimum from a search about one site. It needn't be the lowest there, nor its charge the stable one. The cell has one defect for about 100 O, and a uniform background cancels any charge. Its O are matched to the perfect film's by the least movement, which also names any vacant site, and a distance from the defect is from the nearest of that site and its H. r²SCAN and LAK are meta-GGAs, and HSE06 is a screened hybrid. A hyperfine coupling, as ESR or ENDOR sees it, is between the cell's one unpaired electron and a nucleus, with the atoms at rest, scalar relativity and no spin–orbit coupling. It has an isotropic (Fermi contact) part and a dipolar one, and its principal values include both. The core's polarisation is included for O, and left out for the metals. The nuclear g-factors are 5.586 for ¹H, −0.758 for ¹⁷O, 1.231 for ¹¹⁵In, 1.344 for ⁶⁹Ga and 0.350 for ⁶⁷Zn, from PySCF's table. An atom's spin is that within its own sphere, so the atoms' spins add up to less than one, and H's small sphere holds only about 37% of a neutral H atom's. The spread is the share of the atoms over which the spin lies, by the participation ratio of their spins' sizes. The pattern's standard deviation is that in field of all the ESR lines together, resolved splittings included, from the couplings of all the cell's In, Ga and H, taken as those isotopes, over all directions, at a g of 2 and in a much greater field. It isn't one line's width, and where one nucleus gives most of it, ESR may see separate lines. In, Ga and Zn count as bonded to O within 2.65, 2.35 and 2.5 Å, and to H within 2.45, 2.2 and 2.25, and H to O within 1.3.", "film's_making": "The film is modelled by 8 cubic, periodic and stoichiometric cells of 168 atoms, with no surface and no hydrogen of their own. A learned potential cooled each from a melt, at 270 K/ps from 1,900 to 700 K, at no pressure. r²SCAN relaxed the cells to zero pressure, though a cube keeps a shear stress of about 1 GPa, and aged them: it put a vacancy (neutral, and +2) or a proton at each O, or a hydride beside each metal atom, relaxed, undid that and relaxed again, and kept any form that was over 0.04 eV lower with no O–O or metal–metal bond. A wider search can still find lower ones. A sputtered or ALD film isn't made so, and its structure may differ.", "known_errors": "Such a form is almost never the stable one, and many sites have none. Of about 2,100, 99% lay over the mean of the two neighbouring charges in HSE06, and a neutral H atom by 1.7 to 3.2 eV. In eight small radicals in r²SCAN, each element's largest principal values were on average within 3% of those of PySCF with all electrons. In another, whose spin lies in a p orbital of O, r²SCAN's isotropic part there was 50% too large, and HSE06's 4%. At a Zn with spin in its d shell, the core's term that is left out can exceed the isotropic coupling. In six defects' cells in r²SCAN, four k-points moved the largest isotropic coupling by at most 3%, though in three the gap closed, so a larger cell, which wasn't tried, might not hold the electron so. LAK's and HSE06's values are at r²SCAN's structure, and would differ at their own. No second code has repeated a film.", "lab_check": "Against the largest principal values at ten nuclei, of interstitial Zn in ZnSe, H in CaF₂, muonium in MgO and the radicals ZnH, GaO and InO, HSE06's median miss was 5%, with eight within 30%, which passes our bars of 15% and three quarters. r²SCAN's was 5%, and LAK's 6%. But the only Ga and In among them, in GaO and InO, were 46 and 68% too small in HSE06, 30 and 44% in r²SCAN, and 10 and 12% in LAK. We found no measured coupling of a vacancy, or in a film.", "series": "Hyperfine couplings: oxygen vacancies in amorphous InGaZnO₄ (cooled at 270 K/ps)", "cell": {"name": "cell 3, site 101", "atoms_with_no_defect": "In24 Ga24 Zn24 O96", "side_Å": 13.01, "film's_density_g/cm³": 5.75}, "charge": "+1", "metals_about_the_vacant_site_in_the_perfect_film": "In2Ga", "atoms_within_4_Å_of_the_defect_or_described_below,_by_their_numbers_in_this_cell,_xyz_in_Å": "the vacant site: 0.00 0.00 0.00; In 9: 0.41 -0.94 0.48; O 160: -0.90 0.60 1.74; In 19: 1.18 1.94 -0.77; O 112: 1.60 -1.88 -1.05; O 98: -1.20 -2.18 1.26; O 113: 1.63 -0.90 2.17; Ga 46: -2.30 -0.57 1.68; O 124: -2.80 -0.77 -0.08; O 106: 0.72 2.86 1.06; O 80: 2.95 0.91 -1.10; Ga 35: -0.47 2.29 2.34; O 116: 0.20 2.95 -2.27; Zn 48: 3.30 -0.99 -1.44; Zn 56: -2.75 -2.77 0.07; Ga 33: 1.84 0.57 3.42; In 0: -1.03 4.66 -1.99", "about_this_form": ["This form is a minimum in r²SCAN, but not in HSE06. Relaxing it in HSE06 in our DFT code led to another structure, with a move of 0.8 Å and a formation energy about 0.1 eV lower. All values here, HSE06's included, are at r²SCAN's structure."], "electrons": "one more than O²⁻, OH⁻, H⁻ and H₂ need", "spin's_spread": {"r²SCAN": 0.05, "LAK": 0.049, "HSE06": 0.044}, "atom_with_the_most_spin_in_its_sphere": {"r²SCAN": "In 9", "LAK": "In 9", "HSE06": "In 9"}, "nuclei,_which_are_any_H_and_the_atoms_with_the_most_spin_or_contact_density": [{"nucleus": "¹¹⁵In of atom 9", "neighbours": "O at 2.08, 2.15, 2.18 and 2.38 Å; nearest metal Ga at 2.99 Å", "from_the_defect_Å": 1.13, "in_the_perfect_film": "O at 2.04, 2.08, 2.18, 2.19 and 2.24 Å; nearest metal Ga at 2.88 Å", "moved_from_there_Å": 1.08, "spin_in_s,_p_and_d": {"r²SCAN": "0.101 0.055 0.007", "LAK": "0.105 0.059 0.004", "HSE06": "0.118 0.055 0.008"}, "isotropic_coupling_MHz": {"r²SCAN": 3143, "LAK": 3016, "HSE06": 3365}, "principal_values_MHz": {"r²SCAN": [3084, 3086, 3261], "LAK": [2950, 2956, 3143], "HSE06": [3299, 3303, 3494]}}, {"nucleus": "¹¹⁵In of atom 19", "neighbours": "O at 2.05, 2.08, 2.10 and 2.24 Å; nearest metal Ga at 2.94 Å", "from_the_defect_Å": 2.4, "in_the_perfect_film": "O at 2.03, 2.09, 2.13, 2.13 and 2.42 Å; nearest metal Ga at 3.03 Å", "moved_from_there_Å": 0.3, "spin_in_s,_p_and_d": {"r²SCAN": "0.038 0.042 0.010", "LAK": "0.038 0.044 0.009", "HSE06": "0.043 0.042 0.011"}, "isotropic_coupling_MHz": {"r²SCAN": 1122, "LAK": 1071, "HSE06": 1169}, "principal_values_MHz": {"r²SCAN": [1070, 1072, 1226], "LAK": [1014, 1016, 1183], "HSE06": [1112, 1114, 1280]}}, {"nucleus": "¹⁷O of atom 80", "neighbours_(and_how_many_O_each_metal_has)": "Zn at 1.96 Å (4 O), Zn at 1.98 Å (5 O), In at 2.08 Å (4 O), Zn at 2.13 Å (4 O)", "from_the_defect_Å": 3.28, "in_the_perfect_film": "Zn at 1.91 Å (4 O), Zn at 1.92 Å (5 O), In at 2.03 Å (5 O)", "moved_from_there_Å": 0.43, "spin_in_s,_p_and_d": {"r²SCAN": "0.006 0.068 0.000", "LAK": "0.006 0.071 0.000", "HSE06": "0.006 0.066 0.000"}, "isotropic_coupling_MHz": {"r²SCAN": -51.0, "LAK": -54.0, "HSE06": -51.8}, "principal_values_MHz": {"r²SCAN": [-37.7, -37.9, -77.6], "LAK": [-40.9, -41.7, -79.5], "HSE06": [-38.5, -38.8, -78.1]}}, {"nucleus": "¹⁷O of atom 112", "neighbours_(and_how_many_O_each_metal_has)": "Ga at 1.84 Å (4 O), Zn at 1.96 Å (4 O), In at 2.15 Å (4 O)", "from_the_defect_Å": 2.68, "in_the_perfect_film": "Ga at 1.83 Å (4 O), Zn at 1.96 Å (4 O), In at 2.04 Å (5 O)", "moved_from_there_Å": 0.49, "spin_in_s,_p_and_d": {"r²SCAN": "0.009 0.064 0.000", "LAK": "0.009 0.069 0.000", "HSE06": "0.009 0.063 0.000"}, "isotropic_coupling_MHz": {"r²SCAN": -78, "LAK": -79, "HSE06": -81}, "principal_values_MHz": {"r²SCAN": [-66, -66, -103], "LAK": [-67, -67, -104], "HSE06": [-68, -69, -106]}}, {"nucleus": "⁶⁹Ga of atom 35", "neighbours": "O at 1.84, 1.85, 1.87 and 1.88 Å; nearest metal Ga at 3.07 Å", "from_the_defect_Å": 3.31, "in_the_perfect_film": "O at 1.84, 1.85, 1.90 and 1.91 Å; nearest metal Ga at 3.09 Å", "moved_from_there_Å": 0.22, "spin_in_s,_p_and_d": {"r²SCAN": "0.002 -0.001 0.002", "LAK": "0.002 -0.001 0.002", "HSE06": "0.002 -0.001 0.002"}, "isotropic_coupling_MHz": {"r²SCAN": 48.0, "LAK": 38.5, "HSE06": 42.6}, "principal_values_MHz": {"r²SCAN": [46.7, 47.7, 49.7], "LAK": [37.1, 38.1, 40.3], "HSE06": [41.4, 42.4, 44.2]}}, {"nucleus": "¹¹⁵In of atom 0", "neighbours": "O at 2.12, 2.15, 2.18, 2.21, 2.28 and 2.28 Å; nearest metal Zn at 3.05 Å", "from_the_defect_Å": 5.17, "in_the_perfect_film": "O at 2.10, 2.15, 2.19, 2.20, 2.29 and 2.30 Å; nearest metal Zn at 3.05 Å", "moved_from_there_Å": 0.09, "spin_in_s,_p_and_d": {"r²SCAN": "0.001 0.001 0.000", "LAK": "0.001 0.001 0.000", "HSE06": "0.001 0.001 0.000"}, "isotropic_coupling_MHz": {"r²SCAN": 40.4, "LAK": 31.7, "HSE06": 34.6}, "principal_values_MHz": {"r²SCAN": [39.4, 39.7, 42.2], "LAK": [30.6, 30.8, 33.8], "HSE06": [33.6, 33.8, 36.3]}}], "ESR_pattern's_standard_deviation_mT": {"whole": {"r²SCAN": 342.7, "LAK": 328.7, "HSE06": 365.8}, "without_the_nucleus_that_adds_most": {"r²SCAN": 115.6, "LAK": 110.3, "HSE06": 120.3}}, "run_times": ["r²SCAN single point with spin, and hyperfine couplings, in VASP (167 atoms): 1,946 s on 16 vCPUs (Intel Xeon).", "LAK single point with spin, and hyperfine couplings, in VASP (167 atoms): 1,889 s on 16 vCPUs (AMD EPYC).", "HSE06 single point with spin, and hyperfine couplings, in VASP (167 atoms): 3,587 s on 32 vCPUs (Intel Xeon)."]}